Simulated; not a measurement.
{"formula": "Ba2USe2S2", "space_group": "I4/mmm", "property": "optical response and colour of a metal", "method": {"name": "r²SCAN+rVV10", "program": "dft", "known_error": "In our tests on 21 metals, its reflectance near 633 nm missed the measured one by 4 percentage points in the median, but by 19 to 28 in copper, TiN and AuAl₂, and in an earlier test by 38 in VN."}, "notes": ["The spectrum is that of independent particles, without local fields or spin–orbit coupling. The free electrons' damping isn't calculated, but taken as 0.1 eV. The transitions between bands are smeared by 0.1 eV, and their lifetimes, which would smooth peaks and dips, are left out.", "A reflectance is a flat surface's at normal incidence, and the colour is that of its mirror reflection in daylight. They and ε are means over polarisations. The film is free-standing and has that mean ε, and the sunlight is AM1.5G. The sphere is far smaller than the wavelength, and a value for a range is a mean over photon energy.", "The lowest plasmon is taken as the first energy at which ε₁ rises through zero with an ε₂ under 2, or under 5 if that zero is sharp. The strongest peak of energy loss can lie far higher.", "The remaining notes are on the crystal's structure and ground state.", "A partly filled 5f shell has several states in r²SCAN, and a calculation can end in one that is up to 0.1 eV per atom above the lowest, with another gap and another ranking of the magnetic orders.", "The ground state's moments on uranium are the spins alone, without the orbital moments that spin–orbit coupling brings. The real moments on uranium, and their order, may be quite different, or they may vanish.", "r²SCAN puts the filled 5f levels of uranium too high and the empty ones too low, which can close a gap, and then makes its magnetic order unreliable.", "r²SCAN+rVV10 can give a metal moments that are too large, or that the real one lacks, and can choose the wrong order."], "caution": "The crystal's structure or ground state is in some doubt; see the notes after the results.", "structure": {"cell": {"a": 5.202, "c": 16.53}, "sites": [["Ba", "4e", 0, 0, 0.3618], ["U", "2a", 0, 0, 0], ["Se", "4e", 0, 0, 0.1699], ["S", "4c", 0, 0.5, 0]], "relaxed_in": "r²SCAN+rVV10", "starting_structure": "a calculated one from the Alexandria database"}, "values": {"unscreened_plasma_energy_of_free_electrons_eV": 1.33, "least_unscreened_plasma_energy_over_polarisations_eV": 0.27, "polarisation_of_plasmon_and_onset": "across c", "lowest_plasmon_eV": 0.67, "interband_onset_eV": null, "width_of_clear_window_above_plasmon_eV": 0.12, "reflectance_percent": {"450 nm": 25, "550 nm": 22, "633 nm": 20, "650 nm": 20}, "permittivity_at_633_nm": {"ε1": 7.0, "ε2": 0.34}, "interband_ε2": {"0.5 eV": 0.77, "0.75 eV": 0.88, "1 eV": 0.78, "1.25 eV": 1.0, "1.5 eV": 0.14, "2 eV": 0.41, "3 eV": 3.5, "5 eV": 6.0}, "colour_CIELAB": {"L*": 54, "a*": 0, "b*": -5, "C*": 5}, "sunlight_absorbed_by_an_opaque_piece_percent": 80, "daylight_through_a_10_nm_film_percent": 81, "width_of_hyperbolic_range_eV": 0.3, "absorption_of_a_small_sphere_in_water_um2_per_um3": {"400 to 700 nm": 2.9, "700 to 1350 nm": 1.3}, "mean_interband_ε2_from_800_to_2500_nm": 0.72}, "ground_state": {"method": "r²SCAN+rVV10", "program": "dft", "energy_above_hull_meV_per_atom": 54, "magnetic_order": "ferromagnetic", "kind_of_order_is_decided_in_this_method": false}, "notes_on_the_results": {"notes": ["The free electrons' plasma energy is 1.33 eV (1.6 across c and 0.3 along c). The plasmon is given for light polarised across c, where the crystal conducts best. With the transitions between bands, the lowest plasmon lies at 0.67 eV, where that polarisation's ε₁ rises through zero and ε₂, with the free electrons' part, is 1.4. By axis, the lowest plasmons are: 0.67 eV across c and none under 8 eV (a zero at 7.77 eV is too damped) along c.", "Up to 8 eV, the mean ε₂ of the transitions between bands has local peaks of 1.1 at 1.2 eV, 6.9 at 4.1 eV and 6.4 at 5.8 eV. For light polarised across c, the ε₂ of the transitions between bands is already over 1 at 0.3 eV, the lowest energy that is looked at, so no onset is given. But it falls under 1 higher up. Counting only energies below 5 eV, it stays there longest from 1.33 eV, and that stretch ends at 2.36 eV. It stays under 1 from the plasmon up to 0.79 eV, which is a clear window of 0.12 eV.", "At 633 nm, depending on the polarisation, it reflects 19% across c and 23% along c, a contrast of 4 points.", "Between 0.5 and 5 eV, a small sphere of it in water absorbs with its most prominent peak at 0.56 eV, where its cross-section for each volume is 19 μm² per μm³ and ε is −3.3 + 2.1i for the polarisation that absorbs most. By 5 eV that cross-section has risen further, to 33. The sphere's plasmon needs ε₁ near −3.5 and a small ε₂.", "From 0.3 eV, the lowest energy that is looked at, to 0.60 eV the crystal is hyperbolic: ε₁ is negative for one polarisation and positive for another, and in both larger in size than ε₂. The loss matters least at 0.44 eV, where ε is −9.6 + 4.7i across c and 5.9 + 0.55i along c. Its upper end is set by the negative ε₁, and just beyond it ε is −1.6 + 1.7i across c.", "These are the figures of the magnetic order that is given, and can change much with that order. The plasma energy and colour can be far off if the moments are false. Correlation, which makes the electrons of a narrow f band heavier, is left out, so the real plasma energies are probably lower. r²SCAN+rVV10 misplaces the f levels of uranium, so the transitions from or to them are unreliable.", "The remaining notes are on the crystal's structure and ground state.", "The magnetic order is undecided, since the lowest states are too close to rank with confidence.", "The magnetic order is in doubt, since the runs that ranked the orders may have filled the orbitals differently.", "Spin–orbit coupling takes the ground state's density of states at the Fermi level from 0.26 to 0.56 per eV per atom. So large a change may come from a sharp peak, and is then unreliable."]}, "run_times": {"this_property": ["r²SCAN+rVV10 single point with independent-particle optics (7 atoms, 392 k-points, 83 empty bands, k·p interpolation between the k-points, spin-polarised): 21 min on 16 vCPUs (Intel Xeon)."]}}